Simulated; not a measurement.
{"formula": "RhPTe", "space_group": "Pbca", "property": "phonon spectrum", "method": {"name": "harmonic phonons by finite displacements in r²SCAN", "program": "The DFT code for the forces and phonopy 4.13 for the interpolation, with our own scripts for the force constants and sums", "known_error": "In our tests of r²SCAN on insulators without moments, the highest optical frequency at Γ, without any longitudinal shift, was typically 1.3% from the measured one (91 crystals) and the entropy at 298 K 1.2% (62), with nine in ten within about 6 and 4%, but one soft polar mode was 30% too low."}, "notes": ["The force constants are from frozen waves at 8 distinct wavevectors, on a superlattice that is at least 12 Å across.", "The LO–TO splitting is from Born charges and ε∞ found by perturbation theory with r²SCAN.", "The optical frequencies at Γ are without the shift of the longitudinal modes.", "The sums over the modes are given whether or not the crystal survives to each temperature, and leave out anharmonicity and thermal expansion.", "An instability between the calculated wavevectors could be missed, as could a weak one to a uniform strain.", "The Debye temperature is that of a Debye spectrum with the same mean frequency, and can lie far from the usual one, which rests on the sound waves.", "The dispersion's lines are in the reciprocal axes of the conventional cell, and run from Γ up to the wave that doubles the primitive cell. A point with * is interpolated, which is least sure for the lowest branches, and can make a real mode imaginary. At ζ = 0 the longitudinal modes have their shift for that direction.", "Wavevectors q are in the reciprocal axes of the conventional cell.", "The values leave out spin–orbit coupling."], "caution": "The crystal's structure or ground state is in some doubt; see the notes after the results.", "structure": {"cell": {"a": 6.067, "b": 6.173, "c": 12.196}, "sites": [["Rh", "8c", 0.0211, 0.1771, 0.1145], ["P", "8c", 0.1272, 0.6769, 0.5632], ["Te", "8c", 0.1165, 0.0725, 0.3258]], "relaxed_in": "r²SCAN", "starting_structure": "a calculated one from the Alexandria database"}, "values": {"has_imaginary_modes": false, "highest_frequency_cm-1": 405, "optical_frequencies_at_gamma_cm-1": [73, 75, 81, 83, 110, 111, 118, 122, 125, 127, 130, 134, 138, 140, 140, 146, 150, 153, 156, 159, 162, 164, 168, 176, 176, 178, 184, 184, 191, 192, 195, 195, 199, 200, 201, 204, 205, 206, 207, 211, 215, 216, 220, 222, 224, 314, 319, 328, 328, 329, 330, 332, 332, 336, 336, 339, 345, 346, 348, 348, 349, 351, 353, 365, 378, 379, 380, 390, 400], "highest_longitudinal_frequency_at_gamma_cm-1": 405, "frequencies_at_zone_boundary_cm-1": {"q = (0, 0, 1/2)": [39, 39, 42, 42, 77, 77, 100, 100, 109, 109, 124, 124, 126, 126, 130, 130, 137, 137, 149, 149, 162, 162, 165, 165, 172, 172, 172, 172, 181, 181, 184, 184, 194, 194, 195, 195, 204, 204, 205, 205, 208, 208, 209, 209, 220, 220, 223, 223, 316, 316, 328, 328, 330, 330, 332, 332, 336, 336, 341, 341, 347, 347, 351, 351, 351, 351, 371, 371, 380, 380, 403, 403], "q = (0, 1/2, 0)": [74, 74, 80, 80, 109, 109, 115, 115, 121, 121, 124, 124, 134, 134, 139, 139, 140, 140, 141, 141, 144, 144, 153, 153, 168, 168, 172, 172, 175, 175, 178, 178, 190, 190, 195, 195, 204, 204, 206, 206, 212, 212, 212, 212, 216, 216, 222, 222, 322, 322, 325, 325, 330, 330, 330, 330, 336, 336, 340, 340, 357, 357, 358, 358, 364, 364, 364, 364, 380, 380, 387, 387], "q = (1/2, 0, 0)": [82, 82, 84, 84, 104, 104, 111, 111, 120, 120, 129, 129, 129, 129, 133, 133, 143, 143, 143, 143, 149, 149, 150, 150, 165, 165, 167, 167, 178, 178, 184, 184, 188, 188, 195, 195, 205, 205, 207, 207, 212, 212, 214, 214, 218, 218, 219, 219, 323, 323, 325, 325, 329, 329, 331, 331, 340, 340, 342, 342, 353, 353, 357, 357, 365, 365, 367, 367, 384, 384, 384, 384], "q = (1/2, 0, 1/2)": [90, 90, 90, 90, 98, 98, 98, 98, 126, 126, 126, 126, 131, 131, 131, 131, 144, 144, 144, 144, 150, 150, 150, 150, 167, 167, 167, 167, 177, 177, 177, 177, 195, 195, 195, 195, 205, 205, 205, 205, 212, 212, 212, 212, 219, 219, 219, 219, 323, 323, 323, 323, 330, 330, 330, 330, 341, 341, 341, 341, 355, 355, 355, 355, 366, 366, 366, 366, 385, 385, 385, 385], "q = (0, 1/2, 1/2)": [90, 90, 90, 90, 94, 94, 94, 94, 129, 129, 129, 129, 137, 137, 137, 137, 144, 144, 144, 144, 147, 147, 147, 147, 165, 165, 165, 165, 181, 181, 181, 181, 192, 192, 192, 192, 203, 203, 203, 203, 213, 213, 213, 213, 220, 220, 220, 220, 323, 323, 323, 323, 330, 330, 330, 330, 338, 338, 338, 338, 358, 358, 358, 358, 364, 364, 364, 364, 383, 383, 383, 383], "q = (1/2, 1/2, 1/2)": [107, 107, 107, 107, 115, 115, 115, 115, 125, 125, 125, 125, 131, 131, 131, 131, 135, 135, 135, 135, 153, 153, 153, 153, 169, 169, 169, 169, 184, 184, 184, 184, 187, 187, 187, 187, 204, 204, 204, 204, 205, 205, 205, 205, 221, 221, 221, 221, 330, 330, 330, 330, 332, 332, 332, 332, 337, 337, 337, 337, 354, 354, 354, 354, 370, 370, 370, 370, 385, 385, 385, 385], "q = (1/2, 1/2, 0)": [109, 109, 109, 109, 117, 117, 117, 117, 121, 121, 121, 121, 133, 133, 133, 133, 135, 135, 135, 135, 149, 149, 149, 149, 171, 171, 171, 171, 183, 183, 183, 183, 190, 190, 190, 190, 202, 202, 202, 202, 207, 207, 207, 207, 220, 220, 220, 220, 328, 328, 328, 328, 334, 334, 334, 334, 338, 338, 338, 338, 354, 354, 354, 354, 370, 370, 370, 370, 386, 386, 386, 386]}, "dispersion_cm-1": {"(ζ, 0, 0)": {"ζ = 0": [0, 0, 0, 73, 75, 81, 83, 110, 111, 118, 123, 125, 127, 130, 134, 138, 140, 140, 146, 150, 153, 156, 161, 162, 164, 168, 176, 176, 178, 184, 184, 191, 192, 195, 195, 199, 200, 201, 204, 205, 207, 211, 211, 215, 216, 220, 222, 224, 314, 319, 328, 328, 329, 330, 332, 332, 336, 337, 345, 346, 348, 348, 349, 351, 353, 363, 365, 378, 379, 380, 390, 400], "ζ = 1/4*": [43, 45, 80, 84, 89, 95, 95, 112, 114, 116, 124, 126, 128, 129, 133, 137, 141, 141, 144, 147, 150, 154, 154, 155, 162, 165, 172, 176, 176, 184, 185, 188, 190, 191, 193, 199, 203, 204, 206, 207, 208, 211, 213, 213, 218, 219, 221, 222, 317, 321, 327, 328, 328, 328, 331, 333, 338, 341, 343, 345, 345, 347, 354, 356, 357, 365, 372, 375, 376, 379, 389, 394], "ζ = 1/2": [82, 82, 84, 84, 104, 104, 111, 111, 120, 120, 129, 129, 129, 129, 133, 133, 143, 143, 143, 143, 149, 149, 150, 150, 165, 165, 167, 167, 178, 178, 184, 184, 188, 188, 195, 195, 205, 205, 207, 207, 212, 212, 214, 214, 218, 218, 219, 219, 323, 323, 325, 325, 329, 329, 331, 331, 340, 340, 342, 342, 353, 353, 357, 357, 365, 365, 367, 367, 384, 384, 384, 384]}, "(0, ζ, 0)": {"ζ = 0": [0, 0, 0, 73, 75, 81, 83, 110, 111, 118, 122, 126, 127, 130, 134, 138, 140, 140, 146, 150, 153, 156, 159, 162, 164, 168, 176, 176, 178, 184, 184, 192, 195, 195, 195, 199, 200, 201, 204, 205, 206, 207, 211, 216, 216, 220, 222, 224, 314, 319, 328, 328, 329, 330, 332, 336, 336, 337, 339, 345, 346, 348, 348, 351, 353, 359, 365, 378, 379, 380, 390, 401], "ζ = 1/4*": [39, 44, 77, 91, 94, 94, 97, 102, 109, 125, 126, 127, 131, 132, 135, 136, 136, 140, 145, 147, 147, 147, 156, 158, 162, 166, 170, 175, 178, 183, 184, 188, 192, 194, 195, 198, 202, 203, 204, 204, 208, 210, 211, 213, 217, 219, 222, 222, 318, 318, 327, 328, 329, 330, 332, 333, 337, 338, 338, 343, 350, 351, 352, 354, 355, 360, 368, 373, 379, 382, 386, 395], "ζ = 1/2": [74, 74, 80, 80, 109, 109, 115, 115, 121, 121, 124, 124, 134, 134, 139, 139, 140, 140, 141, 141, 144, 144, 153, 153, 168, 168, 172, 172, 175, 175, 178, 178, 190, 190, 195, 195, 204, 204, 206, 206, 212, 212, 212, 212, 216, 216, 222, 222, 322, 322, 325, 325, 330, 330, 330, 330, 336, 336, 340, 340, 357, 357, 358, 358, 364, 364, 364, 364, 380, 380, 387, 387]}, "(0, 0, ζ)": {"ζ = 0": [0, 0, 0, 73, 75, 81, 83, 110, 111, 118, 122, 125, 127, 130, 134, 138, 140, 140, 146, 150, 153, 156, 159, 162, 164, 168, 176, 176, 178, 184, 184, 191, 195, 195, 196, 199, 200, 201, 204, 205, 206, 207, 212, 215, 216, 220, 222, 224, 314, 319, 328, 328, 329, 330, 332, 332, 336, 336, 339, 345, 346, 348, 348, 349, 353, 353, 365, 378, 379, 380, 400, 405], "ζ = 1/4*": [20, 21, 39, 58, 63, 89, 98, 107, 108, 111, 119, 124, 125, 130, 131, 133, 138, 142, 146, 150, 157, 162, 162, 164, 166, 168, 175, 176, 177, 183, 185, 189, 192, 192, 197, 199, 201, 202, 204, 205, 207, 208, 210, 213, 217, 220, 222, 223, 315, 318, 328, 328, 329, 331, 331, 332, 336, 336, 339, 344, 346, 347, 349, 350, 352, 353, 367, 375, 380, 380, 401, 404], "ζ = 1/2": [39, 39, 42, 42, 77, 77, 100, 100, 109, 109, 124, 124, 126, 126, 130, 130, 137, 137, 149, 149, 162, 162, 165, 165, 172, 172, 172, 172, 181, 181, 184, 184, 194, 194, 195, 195, 204, 204, 205, 205, 208, 208, 209, 209, 220, 220, 223, 223, 316, 316, 328, 328, 330, 330, 332, 332, 336, 336, 341, 341, 347, 347, 351, 351, 351, 351, 371, 371, 380, 380, 403, 403]}}, "density_of_states": {"bin_width_cm-1": 25, "percent_of_modes": [0, 0, 2, 4, 9, 14, 10, 11, 16, 0, 0, 0, 3, 15, 10, 6, 0]}, "mean_frequency_cm-1": 223, "mean_frequency_by_element_cm-1": {"Rh": 190, "P": 328, "Te": 151}, "debye_temperature_of_the_mean_frequency_K": 427, "widest_gap_cm-1": 89, "branch_groups": [{"branches": 48, "range_cm-1": [0, 225], "kinetic_energy_percent": {"Te": 49, "Rh": 46}}, {"branches": 24, "range_cm-1": [314, 405], "kinetic_energy_percent": {"P": 89}}], "zero_point_energy_meV_per_atom": 41.4, "vibrational_free_energy_meV_per_atom": {"50 K": 41, "100 K": 39, "200 K": 25, "298 K": 2, "600 K": -111, "1000 K": -320}, "vibrational_entropy_J_per_K_mol_atoms": {"50 K": 1.7, "100 K": 7.3, "200 K": 18.6, "298 K": 27.1, "600 K": 43.5, "1000 K": 56.1}, "isochoric_heat_capacity_J_per_K_mol_atoms": {"50 K": 4.4, "100 K": 12.3, "200 K": 19.9, "298 K": 22.4, "600 K": 24.3, "1000 K": 24.7}, "isochoric_specific_heat_at_298_K_J_per_g_K": 0.257, "mean_on_site_force_constant_N_per_m": {"Rh": 242, "P": 205, "Te": 190}, "rms_displacement_along_one_axis_at_298_K_Å": {"Rh": 0.057, "P": 0.064, "Te": 0.061}, "rms_displacement_along_one_axis_at_0_K_Å": {"Rh": 0.031, "P": 0.043, "Te": 0.031}, "rms_displacement_by_axis_at_298_K_Å": {"Rh": {"a": 0.056, "b": 0.057, "c": 0.058}, "P": {"a": 0.063, "b": 0.064, "c": 0.064}, "Te": {"a": 0.059, "b": 0.06, "c": 0.063}}}, "ground_state": {"method": "r²SCAN", "program": "dft", "energy_above_hull_meV_per_atom": 0, "magnetic_order": "none"}, "notes_on_the_results": {"notes": ["The zone's boundary is listed only where a wave doubles the cell. The softest mode there has 51% of its kinetic energy on Te, 38% on Rh and 11% on P, and moves the atoms mostly along b.", "The remaining notes are on the crystal's structure and ground state.", "Learned potentials relaxed some other structures of this formula and put them higher, and DFT didn't calculate them, so one may still be lower.", "Without spin–orbit coupling, a narrow gap in r²SCAN of a compound of Sb, Te, Hg or Tl can be too wide as well as too narrow."]}, "run_times": {"this_property": ["r²SCAN single point, 83 runs: from 21 s (24 atoms, 128 k-points) to 3.9 min (48 atoms, 64 k-points) on 16 vCPUs, summing to 3.0 h.", "r²SCAN DFPT permittivity and Born charges with their ground state (24 atoms, 48 k-points, further k-points of its own for the field's response): 4.1 min on 16 vCPUs (Intel Xeon).", "phonopy, phonon spectrum and thermal properties from given force constants (24 atoms): 8 s on 4 vCPUs (Intel Xeon).", "phonopy, phonon density of states from given force constants (24 atoms): 2 s on 4 vCPUs (Intel Xeon).", "phonopy, phonon dispersion from given force constants (24 atoms): 2 s on 4 vCPUs (Intel Xeon).", "Together these used 49 vCPU-hours."]}}